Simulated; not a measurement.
{"formula": "Sc8CO3N3", "space_group": "R-3m", "property": "surface energy and work function", "of": {"face": "(0 1 -1 2)", "terminations": ["Sc4O2N2, with Sc4CON at 2.25 Å beneath it as cut", "Sc4CON, with Sc4O2N2 at 2.25 Å beneath it as cut"]}, "method": {"name": "r²SCAN on a slab", "program": "dft", "known_error": "In our r²SCAN tests, work functions were 0.2 eV too low on average and up to 0.7 (37 faces of 16 crystals), and five elements' mean surface energies within 21% of measurement; compounds' are untested."}, "notes": ["The surface stress is rough: in our test on one face of a metal, it went from 0.8 to 1.9 N/m with the mesh and the thickness.", "The cut breaks 34.4 Sc–Sc (3.08 to 3.28 Å), 7.4 Sc–N (2.21 to 2.24 Å), 7.4 Sc–O (2.27 to 2.30 Å) and 2.5 Sc–C (2.20 Å) bonds per nm², for the two new faces together.", "The slab's two sides differ, so its energy and stress are their means, and any pair of numbers is in the order of the terminations.", "The slab is bare and stoichiometric. A learned potential (PET-OMat) chose its cut and starting positions, from which r²SCAN relaxed it, with its middle held. A reconstruction may have been missed, and no other thickness was tried."], "structure": {"cell": {"a": 6.368, "c": 15.657}, "sites": [["Sc", "6c", 0, 0, 0.2446], ["Sc", "18h", 0.1614, 0.8386, 0.0828], ["C", "3a", 0, 0, 0], ["O", "9e", 0.5, 0, 0], ["N", "9d", 0.5, 0, 0.5]], "relaxed_in": "r²SCAN", "starting_structure": "a calculated one from the Alexandria database", "slab": {"atoms": 45, "thickness_A": 13.5, "surface_cell": {"a": 6.37, "b": 6.38, "gamma": 90.0}}}, "values": {"mean_surface_energy_J_per_m2": 1.36, "work_function_eV": [1.74, 2.54], "mean_tensile_surface_stress_averaged_over_directions_N_per_m": 2.9, "outer_atoms_move_out_from_slab_middle_A": [{"Sc": {"least": -0.15, "greatest": 0.01}, "N": 0.01, "O": 0.0}, {"Sc": -0.06, "N": -0.06, "C": 0.0, "O": -0.06}]}, "ground_state": {"method": "r²SCAN", "program": "dft", "energy_above_hull_meV_per_atom": 15, "magnetic_order": "none"}, "run_times": {"this_property": ["The learned potential PET-OMat, first guess at the structure, which DFT may not use (15 atoms): 5 s on 4 vCPUs (AMD EPYC).", "The learned potential PET-OMat, screening and relaxations of candidate slabs, 3 runs (at most 112 atoms): from 31 s (1 face) to 2.3 min (13 faces) on 16 vCPUs, summing to 3.9 min.", "r²SCAN relaxation in a fixed cell, 5 runs (cell with vacuum): from 14 s (30 atoms, 36 k-points, 6 steps) to 3.7 min (60 atoms, 24 k-points, 6 steps) on 16 vCPUs, summing to 9.5 min.", "r²SCAN single point, 9 runs: from 19 s (30 atoms, 81 k-points, cell with vacuum) to 2.1 min (60 atoms, 45 k-points, cell with vacuum) on 16 vCPUs, summing to 8.5 min.", "Together these used 5.8 vCPU-hours.", "These runs were for 5 cuts of its faces together."]}}